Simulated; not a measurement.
{"fragment": "CH3C(C)CHCCH3", "formula": "C6H7", "face": "Ru(0001)", "about": "Part of a network of reactions for the thermal atomic layer deposition of Ru on itself. The slab was cut from the crystal at rev-vdW-DF2's lattice (a = 2.711, c = 4.276 Å), and is 6.4 Å thick, with its lowest 50% of atoms held. In rev-vdW-DF2's tests of this slab with Cl, CO and an adatom, a finer k-mesh than the energies' moved an energy of adsorption by up to 0.01 eV (0.5%), a wider cell (where the site was the same) by 0.01 eV (0.6%), and more held layers by 0.07 eV (3.3%), where the percentages are of those energies' mean size.", "method": "Plane-wave PAW DFT. rev-vdW-DF2 made the structures and vibrations, from starts that learned potentials proposed, and r²SCAN+rVV10, optB88-vdW and RPBE are single points on those structures. optB88-vdW is close kin to rev-vdW-DF2, so their agreement shows little, and RPBE has no dispersion, so it binds large fragments too weakly. A star marks what is adsorbed. Each fragment is alone in its cell on a clean face, where a film that grows is crowded and rough. Energies are electronic, with no zero-point energy unless they say so. The slab is Ru64, with its lowest 32 atoms held, in a cell of 1.02 nm² by 22.5 Å, with a dipole correction. Its k-mesh is 2×2 shifted for structures and 3×3 shifted for energies, which are extrapolated from a Gaussian smearing of 0.2 eV. Each energy had a search for lower electronic states. rev-vdW-DF2's also tested for a magnet, and the other methods have spin only where it found one. Free molecules and solids were relaxed in rev-vdW-DF2 too, in cells and meshes of their own, and each method has one cutoff for them and the slab. Atoms count as bonded within 1.22 times the sum of their covalent radii plus 0.1 Å, and hollows of different stacking aren't told apart. Wavenumbers are with the slab held still, so by the reduced mass the stretch of a bond to one of its atoms is too low, by up to about half where that atom is much the lighter.", "search": "The learned potential PET-MAD relaxed 64 starts, which were made by docking it at random sites. It then tried 32 changes to the lowest. Another learned potential relaxed 96 more starts. DFT relaxed 4 of the proposed structures.", "known_errors": ["Against 9 binding energies of H, O and small molecules on Ru, Rh and Ir, derived from measurements, the mean absolute error was 0.33 eV (29% of the mean size) in rev-vdW-DF2, 0.49 (43%) in r²SCAN+rVV10, 0.33 (29%) in optB88-vdW and 0.29 (25%) in RPBE. In rev-vdW-DF2, all of them were too strong. RPBE's error is mostly that of NH₃ and two alkanes, which it binds too weakly or not at all. In rev-vdW-DF2, 7 differences between them of over 0.2 eV (0.61 on average) were 25% off, and 100% had the right sign. So rev-vdW-DF2 missed our pass mark (0.2 eV and 25%, with differences under 50% off and 85% right in sign). Trends between faces are barely tested. No measured case had a halogen, a precursor or a large ligand, or was on Mo or a compound.", "A random 75 early fragments were searched again, about three times as hard and from another seed. In rev-vdW-DF2 that found a state over 0.1 eV lower (3% of a mean formation energy) in 6 of them, by at most 0.8 eV. The larger ones among them had had about 50 to 65 starts on PET-MAD, where later ones have 112."], "first_starts_that_became_something_else_on_PET-MAD": {"cyclo[C(CH3)CC(CH3)CH]*": 3}, "formation_energy_eV": {"reaction": "6 CH4(g) → CH3C(C)CHCCH3* + 8.5 H2(g)", "rev-vdW-DF2": 4.02, "r²SCAN+rVV10": 4.49, "optB88-vdW": 4.2, "RPBE": 6.29, "range": "2.27 eV, 48% of their mean size (0.47 eV without RPBE)", "signs": "agree"}, "in_rev-vdW-DF2": {"bonded": "C to 3 Ru (×2); C to 1 Ru (×3); H to 1 Ru", "bonds_to_the_slab_Å": {"C1–Ru(s)": [1.97, 2.03, 2.09], "C2–Ru(s)": [2.22], "C7–Ru(s)": [2.36], "C9–Ru(s)": [2.1, 2.16, 2.44], "C10–Ru(s)": [2.54], "H13–Ru(s)": [1.99]}, "own_bonds_Å": {"C1–C2": 1.44, "C2–C3": 1.5, "C2–C7": 1.46, "C7–C9": 1.44, "C9–C10": 1.51}, "bader_charge_e": -0.81, "bader_charges_e": {"C1": -0.49, "C2": -0.06, "C3": 0.04, "C7": -0.09, "C9": -0.3, "C10": -0.02}, "work_function_eV": {"clean": 5.3, "with_it": 4.43}, "d_band_centre_of_the_bonded_atoms_when_clean_eV": -1.46, "largest_move_of_a_slab_atom_Å": 0.16, "wavenumbers_cm-1": "113 132 158 201 202 260 274 290 348 362 453 466 493 553 605 816 899 903 950 982 1001 1045 1141 1200 1265 1303 1350 1357 1364 1416 1426 1491 2495 2912 2922 2975 2981 2999 3007", "poses_and_their_eV_above_it_on_the_structures_mesh": [["C to 3 Ru (×2); C to 1 Ru (×3); H to 1 Ru", 0.0], ["C to 3 Ru; C to 1 Ru (×2); C to 2 Ru", 0.24], ["C to 3 Ru (×2); C to 1 Ru (×2); H to 1 Ru", 0.3], ["C to 3 Ru; C to 1 Ru (×2); C to 2 Ru", 0.33]], "structure_Å": "C1 0.00 0.00 1.28; C2 0.37 1.10 2.13; C3 -0.53 1.74 3.16; H4 -0.34 1.29 4.15; H5 -1.59 1.59 2.91; H6 -0.34 2.82 3.24; C7 1.82 1.21 2.23; H8 2.25 1.85 3.01; C9 2.58 0.13 1.67; C10 3.70 -0.45 2.50; H11 3.30 -1.23 3.16; H12 4.21 0.34 3.09; H13 4.55 -0.99 1.96; Ru(s) -1.36 -0.79 0.09; Ru(s) 1.48 -0.81 0.14; Ru(s) 0.06 1.65 0.00; Ru(s) 2.78 1.62 0.12; Ru(s) 4.15 -0.77 0.02"}, "run_times": ["a search for a fragment's poses with the learned potential PET-MAD (77 atoms): 247 s on 16 vCPUs (AMD EPYC).", "relaxations with a learned potential, and not DFT (77 atoms): 14 s on one shared H100.", "rev-vdW-DF2 relaxation of a slab, 5 runs (64 to 77 atoms): 29 to 169 s each on 16 vCPUs (AMD EPYC).", "rev-vdW-DF2 single point on a slab, with a search for lower electronic states, 3 runs (64 to 77 atoms): 16 to 310 s each on 16 vCPUs (AMD EPYC).", "r²SCAN+rVV10 single point on a slab, with a search for lower electronic states, 2 runs (64 to 77 atoms): 130 to 164 s each on 16 vCPUs (AMD EPYC).", "optB88-vdW single point on a slab, with a search for lower electronic states, 2 runs (64 to 77 atoms): 32 to 53 s each on 16 vCPUs (AMD EPYC).", "RPBE single point on a slab, with a search for lower electronic states, 2 runs (64 to 77 atoms): 24 to 32 s each on 16 vCPUs (AMD EPYC).", "rev-vdW-DF2 force constants of an adsorbate by finite differences in the DFT code, 3 runs (77 atoms): 303 to 346 s each on 16 vCPUs (AMD EPYC)."]}